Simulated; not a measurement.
{"formula": "Ca4BiSbS", "space_group": "I4mm", "property": "Bader charges", "method": {"name": "r²SCAN+rVV10, with Bader's analysis of the density", "program": "our DFT code", "known_error": "In our tests on over 100 crystals, our DFT code's and VASP's mean charges of an element differed by 0.01 e in the median, and by about 0.3 e at most, in perchlorates, where our DFT code's match a calculation with all the electrons."}, "notes": ["Sites are numbered by element in the order of the structure's list, and are given only where an element's atoms differ by 0.05 e or more.", "A Bader charge is not an oxidation state: in a salt it's usually smaller, and in an alloy it also counts how the atoms share the space.", "Our own script averages the atoms' charges, and gives any maximum of the density on a bond between two like atoms of a non-metal or metalloid to those atoms.", "The values leave out spin–orbit coupling.", "The remaining notes are on the crystal's structure and ground state.", "Without spin–orbit coupling, the gap in r²SCAN+rVV10 of a compound of Pb, Bi or Po can be far wider than the real one, as it is in PbTe and Bi₂Te₃.", "With spin–orbit coupling a gap in r²SCAN+rVV10 is usually too narrow, so it needn't be nearer the real one than the gap without."], "structure": {"cell": {"a": 5.139, "c": 16.438}, "sites": [["Ca", "2a", 0, 0, 0], ["Ca", "2a", 0, 0, 0.3494], ["Ca", "4b", 0, 0.5, 0.1721], ["Bi", "2a", 0, 0, 0.8096], ["Sb", "2a", 0, 0, 0.539], ["S", "2a", 0, 0, 0.1741]], "relaxed_in": "r²SCAN+rVV10", "starting_structure": "a calculated one from the Open Quantum Materials Database"}, "values": {"mean_charges_e": {"Ca": 1.43, "Bi": -2.04, "Sb": -2.09, "S": -1.58}, "charges_of_unlike_sites_e": {"Ca1": 1.46, "Ca2": 1.46, "Ca3": 1.4}, "mean_basin_volumes_Å3": {"Ca": 15.8, "Bi": 63.5, "Sb": 62.0, "S": 28.6}}, "ground_state": {"method": "r²SCAN+rVV10", "program": "our DFT code", "energy_above_hull_meV_per_atom": 81, "magnetic_order": "none"}, "run_times": {"this_property": ["Our DFT code, r²SCAN+rVV10 single point with Bader charges (7 atoms, 200 k-points): 25 s on 4 vCPUs (AMD EPYC)."]}}